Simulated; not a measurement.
{"formula": "PbHfO3", "space_group": "Pm-3m", "property": "refractive index and optical absorption", "method": {"name": "r²SCAN with spin–orbit coupling, by independent particles, with the shift that would give HSE06's gap without the coupling, and without excitons, local fields or phonons", "program": "dft", "known_error": "In our tests it missed 15 measured gaps of compounds of Tl, Pb or Bi by 0.4 eV on average, mostly too low, and eight refractive indices were 4% too high."}, "notes": ["Each transition is smeared by 0.1 eV, which limits how well an onset is placed.", "The remaining notes are on the crystal's structure and ground state.", "A real form can lie above another if it is made at high pressure or temperature. DFT can also misrank two forms, as r²SCAN puts rutile above anatase, and hcp Co above bcc.", "The gap in r²SCAN is typically 20 to 30% too narrow, by our tests.", "With spin–orbit coupling a gap in r²SCAN is usually too narrow, so it needn't be nearer the real one than the gap without."], "caution": "The crystal's structure or ground state is in some doubt; see the notes after the results.", "structure": {"cell": {"a": 4.132}, "sites": [["Pb", "1a", 0, 0, 0], ["Hf", "1b", 0.5, 0.5, 0.5], ["O", "3c", 0, 0.5, 0.5]], "relaxed_in": "r²SCAN", "starting_structure": "a calculated one from the Materials Project"}, "values": {"refractive_index_at_long_wavelengths": 2.44, "electronic_permittivity": 5.96, "refractive_index_at_589_nm": 2.57, "abbe_number": 14, "onset_of_direct_absorption_at_1_per_μm_eV": 3.1, "onset_above_band_gap_eV": 0.0, "onset_of_direct_absorption_at_10_per_μm_eV": 3.7, "direct_absorption_at_589_nm_per_μm": 0, "efficiency_of_an_ideal_solar_cell_0.5_μm_thick_by_direct_absorption_percent": 3.3}, "ground_state": {"method": "r²SCAN", "program": "dft", "energy_above_hull_meV_per_atom": 61, "magnetic_order": "none"}, "notes_on_the_results": {"notes": ["Every transition is moved up by 0.59 eV, which without the coupling would make the least direct gap 3.50 eV, as in HSE06. The coupling narrows r²SCAN's least direct gap by 0.40 eV, to 2.51 eV, which the shift makes 3.10 eV. It narrows r²SCAN's band gap by 0.40 eV, and the same change turns the 3.50 eV in HSE06 into 3.10 eV.", "Up to 10 eV, the mean ε₂, smoothed by 0.1 eV, has peaks of 10 at 4.8 eV, 8.1 at 6.6 eV and 8.3 at 7.7 eV.", "Sunlight (AM1.5G) offers 1.3 mA/cm² above the band gap of 3.10 eV, of which a film 500 nm thick on a mirror, with no reflection at its front, absorbs 1.3. With only the radiative loss of a perfect absorber with that gap, a film's efficiency would be 3.3%.", "Without the coupling, by the same functional and shift, absorption would reach 1 per μm at 3.50 eV, which is at its band gap of 3.50 eV; the index at 589 nm would be 2.48; the Abbe number would be 18.5; a film's efficiency would be 1.2%.", "The remaining notes are on the crystal's structure and ground state.", "Another structure of this formula, one from the Materials Project in space group Pbam, lies 42 meV per atom below the crystal."]}, "run_times": {"this_property": ["r²SCAN single point (5 atoms, 128 k-points): 6 s on 4 vCPUs (Intel Xeon Platinum 8259CL).", "HSE06 single point (5 atoms, 128 k-points): 10 s on 16 vCPUs (Intel Xeon).", "r²SCAN+SOC single point with band energies (5 atoms, 128 k-points, with a search for the band edges over many further k-points): 11 s on 4 vCPUs (AMD EPYC).", "r²SCAN+SOC single point with independent-particle optics (5 atoms, 256 k-points, 55,296-point k-mesh for the optics, 100 bands): 2.6 min on 16 vCPUs (AMD EPYC).", "r²SCAN single point with independent-particle optics (5 atoms, 256 k-points, 55,296-point k-mesh for the optics, 50 bands): 22 s on 16 vCPUs (AMD EPYC).", "r²SCAN single point with independent-particle optics (5 atoms, 256 k-points, 50 bands, k·p interpolation between the k-points): 16 s on 4 vCPUs (AMD EPYC).", "Together these used 52 vCPU-minutes."]}}